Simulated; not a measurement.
{"formula": "Sn3Ge", "space_group": "P-4m2", "property": "phonon-limited electrical resistivity", "method": {"name": "An attempt at harmonic phonons and their coupling to the electrons by linear response in r²SCAN, without spin–orbit coupling, and then at the Boltzmann equation, whose result our own script scales to the converged plasma energy", "program": "dft"}, "notes": ["The resistivity is the ordered model's. Scattering by disorder is left out, and can far outweigh the phonons', so the disordered alloy's may be many times higher.", "The DFT code relaxed the crystal again in r²SCAN, where its volume is the same. Linear response gave its harmonic phonons and their coupling to the electrons, on a mesh that stands for a supercell 11 Å wide. The electrons' smearing of 0.4 eV, with which the phonons were calculated, can hide a weak charge-density wave.", "The remaining notes are on the crystal's structure and ground state.", "r²SCAN puts grey tin, the reference for Sn, about 0.1 eV per atom too far below white tin, the metal (against the real difference in Mehl et al., arXiv:2010.07168). So a metal's formation energy can be about 0.1 eV too high for each Sn atom, as our fit to measured intermetallics also finds, with a wide scatter. That changes its energy above the hull only where elemental Sn is a competing phase."], "caution": "Some of these results are doubtful; see the notes after them.", "structure": {"cell": {"a": 4.486, "c": 6.37}, "sites": [["Sn", "1a", 0, 0, 0], ["Sn", "2g", 0, 0.5, 0.266], ["Ge", "1c", 0.5, 0.5, 0.5]], "relaxed_in": "r²SCAN", "starting_structure": "an ordered model of a disordered alloy, made by putting other elements into a structure from the Materials Project or the Crystallography Open Database and relaxing it with the learned potential PET-OMat"}, "values": {"resistivity_300K_microohm_cm": null}, "ground_state": {"method": "r²SCAN", "program": "dft", "energy_above_hull_meV_per_atom": 40, "magnetic_order": "none"}, "notes_on_the_results": {"notes": ["No value is given. It is a semimetal or a poor metal, with a plasma energy of 0.8 eV in r²SCAN, whose few carriers depend too much on the functional and the mesh.", "Its Fermi surface has features that are too fine for the mesh. The run's numbers follow all the same. They may be far off.", "By the Boltzmann equation, phonons give a perfect crystal 41.3 μΩ cm at 300 K, as the inverse of its mean conductivity. It is 40.4 in the plane of a and b, and 43.2 along c.", "Carriers, in r²SCAN: a plasma energy of 0.85 eV, 0.05 states per eV per atom at the Fermi level, and a root mean square speed of 0.44 × 10⁶ m/s. The plasma energy is a root mean square over directions. It is 0.863 in the plane of a and b, and 0.818 along c.", "Scattering: λ = 0.07, and λ_tr = 0.07 with each collision counted by how much it turns the current. Half of λ_tr comes from phonons under 21.0 meV. The lifetime, by Drude's formula, is 164 fs.", "In μΩ cm, the resistivity is 1207 λ_tr over the square of the plasma energy in eV, times 0.96 for how fully 300 K excites the phonons, and times 0.39 for the rest: the current favours the states that scatter least, and the bands change within kT of the Fermi level. With only the temperature and the phonons' excitation changed, as in Ziman's formula, it rises by 0.363% per K at 300 K, and falls to 6.7 μΩ cm at 77 K, where that formula errs high. Half of the resistivity at 77 K comes from phonons under 5.3 meV.", "The mean free path, weighted by the current, is 121 nm. A square wire 8 nm wide along a, the best of three directions at right angles, would have 430 μΩ cm, if its walls scatter every electron diffusely. Wires in other directions may differ: in our two tests on cubic metals, they gave up to 7% more in NiAl, and about twice as much in ReO₃.", "By Drude's formula, the resistivity is scaled from the plasma energy on the Fermi surface's mesh to the converged one. The mean free path isn't scaled, and its change with the mesh isn't given. With an eighth of the points on the mesh for the Fermi surface, the resistivity comes out 67% higher, and changes by up to 75% along single directions, and the wire's differs by 7%. That is usually mostly the coarser mesh's own error, and no error bar. The density of states on the mesh for the Fermi surface is 100% above the converged one, so λ is probably about as much too high. The phonons' own mesh wasn't refined. The phonons were calculated directly at only some of the wavevectors that would double the primitive cell, so an instability there could be missed. They are only interpolated at q = (0, 0, 0.5), q = (0.5, 0, 0.5) and q = (0.5, 0.5, 0.5) in the reciprocal axes of the cell that is given. Correcting the interpolated phonons on a finer mesh of k-points moves λ by 21%, so it is rougher than usual."], "on_the_method": {"known_error": "In our tests it gave 0.35 to 1.6 times the measured resistivities of 37 compounds, and typically 0.85 times. Those runs had passed the checks that this one failed."}}, "run_times": {"this_property": ["r²SCAN single point (4 atoms, 64 k-points): 6 s on 4 vCPUs (AMD EPYC).", "r²SCAN relaxation (4 atoms, 294 k-points, 2 steps): 6 s on 4 vCPUs (AMD EPYC).", "r²SCAN relaxation (4 atoms, 1,694 k-points, 2 steps): 10 s on 16 vCPUs (AMD EPYC).", "r²SCAN DFPT electron–phonon coupling with its ground state, Boltzmann resistivity and Eliashberg equations (4 atoms, 216 k-points, 8-point q-mesh, 4,096-point fine k- and q-mesh): 9.7 min on 16 vCPUs (AMD EPYC).", "Together these used 2.6 vCPU-hours."]}}